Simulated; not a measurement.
{"material": "amorphous SiO₂/largely crystalline HfO₂ with an oxide layer of 75% Pa and 25% B", "family": "dipole layers between amorphous silica and largely crystalline hafnia", "design": {"dopant": "B", "codopant": "Pa", "share": 75}, "added_cations_1e14_per_cm2": {"B": 1.81, "Pa": 5.44}, "method": "Learned potentials made this structure. NEP89 quenched the two films, and PET-MAD relaxed them, and then, with every mass set to 25 u, melted the middle of the stack at 5000 K, held it at 3200 K for 4.5 ps, cooled it to 1400 K in 9 ps and then to 100 K, and relaxed it. r²SCAN at 500 eV (PAW, Γ point, dipole correction) then relaxed it for up to 12 steps, towards 0.12 eV/Å. Atoms tagged 0 stayed where the potentials put them, and those tagged 2 moved as one body. The undoped stacks' and crystalline oxides' values were calculated beforehand in the DFT code, with the same PAW files. A threshold shift is the vacuum step of a blank, which is the same stack with a layer of HfO₂, less this stack's.", "check_against_measurements": "This method missed its check: for six elements, differences between mean shifts were 0.32 V off, where 0.25 was allowed and predicting no change gives 0.44. That supports a large change's direction, and not its size. The other quantities are unchecked. No measured shift was compared for B. No measured shift was compared for Pa.", "limits": "There is no silicon channel, gate metal or fixed charge, and the layer was put at the interface by hand. The potentials have no explicit long-range electrostatics. PET-MAD's energies favour large dipoles more than r²SCAN's do, so it probably exaggerates differences between layers. The slab's free faces can set its gap. The melt's height is fixed by an assumed volume for each oxide, which the added thickness mostly repeats.", "note": "This is one small glass. Its step scatters from glass to glass by 0.6 to 1.2 V, depending on the layer, so only the mean of many is a prediction. A state's shares are as the DFT code divides it among the atoms, and another division would give other shares.", "zero_of_the_shifts": "The blank only adds HfO₂ to HfO₂, which should shift nothing, yet its vacuum step lies 0.26 ± 0.05 V from that of the stack with no layer, for an unknown cause. So the zero of these shifts is unsure by about that much, and those from the blank were mostly more negative than the measured ones. This layer's mean shift is negative from the blank and positive from the stack with no layer, so the calculation doesn't show which way it moves a threshold.", "threshold_shift_of_all_cells_V": {"mean": -0.244, "standard_error": 0.064, "cells": 126, "mean_from_the_stack_with_no_layer": 0.022}, "r2SCAN": {"vacuum_step_hafnia_less_silica_eV": -2.044, "slab_gap_eV": 3.035, "highest_filled_state_shares": {"O": 0.88, "Si": 0.01, "Hf": 0.01, "Pa": 0.09, "B": 0.0}, "lowest_empty_state_shares": {"O": 0.09, "Si": 0.0, "Hf": 0.0, "Pa": 0.91, "B": 0.0}, "threshold_shift_V": 0.214, "largest_force_left_eV_per_angstrom": 0.08, "dopants": {"B": {"effective_coordination_number": 2.97, "oxygen_bond_angstrom": 1.374, "share_of_its_oxygens_on_Si": 0.0, "share_of_its_oxygens_on_Hf": 0.5}, "Pa": {"effective_coordination_number": 5.12, "oxygen_bond_angstrom": 2.157, "share_of_its_oxygens_on_Si": 0.43, "share_of_its_oxygens_on_Hf": 0.39}}, "Si_O_Si_bridges": 40, "oxygens_on_one_Si": 16, "O_O_bonds": 0}, "structure_from_the_learned_potentials": {"cell_angstrom": [10.5, 10.5, 30.0], "elements": "O O Si O O Si O O O O Si Si O Si O O Si Si Si O Si O O O Si Si O O O O Si Si O O O O Si O O O O O Si O Si Si O Si O O O O Si O O O O O O O O Si O Si Si Si O O Si O O O O O Hf O O O O O O Hf Hf Hf Hf O Hf Hf O O O O O O O Hf O Hf O O O O O O Hf O Hf Hf O O Hf O Hf O O O O O Hf Hf Hf O O Hf O O O Hf O O O Hf Hf O O Hf O O O O Hf Hf O O O O O O Pa B O Pa O O O O B O O O O O Pa O Pa O O Pa Pa O", "tags": "10011100110111100111001010010100011010000001010000110001011001111111010121122121211112211111222221211221122211222122111111112222111221221211222211111111111111111111111111", "positions_angstrom": [[2.757, 6.594, 15.16], [4.109, 6.675, 7.601], [1.584, 4.051, 8.124], [6.173, 10.013, 12.6], [0.087, 5.617, 14.49], [9.622, 5.611, 13.172], [2.352, 7.379, 5.848], [8.678, 5.124, 7.742], [3.554, 2.151, 10.177], [8.764, 3.704, 9.851], [1.629, 8.667, 6.569], [7.334, 6.789, 14.8], [8.121, 1.328, 9.936], [1.148, 9.289, 9.535], [1.447, 0.935, 18.136], [1.655, 8.47, 8.195], [7.398, 9.168, 8.658], [0.948, 7.544, 12.212], [4.754, 9.592, 11.936], [2.399, 3.353, 12.216], [3.836, 0.393, 6.426], [2.869, 3.189, 7.656], [1.11, 8.245, 10.763], [0.127, 3.354, 7.96], [5.458, 6.738, 12.564], [7.943, 5.652, 6.378], [7.91, 9.407, 5.558], [10.245, 10.098, 9.37], [6.96, 10.434, 7.737], [1.934, 6.245, 12.392], [5.672, 6.67, 8.021], [6.789, 10.482, 6.116], [5.194, 10.15, 5.876], [2.195, 10.467, 9.82], [1.217, 8.527, 13.467], [5.534, 3.272, 6.783], [9.06, 0.079, 10.395], [0.074, 8.82, 6.081], [6.182, 8.06, 8.717], [6.534, 6.389, 6.69], [7.602, 4.289, 5.505], [2.514, 9.981, 6.174], [3.943, 3.288, 6.427], [4.694, 10.274, 10.458], [9.007, 8.393, 6.283], [0.667, 0.753, 16.687], [3.984, 0.674, 8.032], [2.973, 6.073, 6.595], [8.116, 2.613, 7.408], [3.692, 1.853, 5.672], [6.25, 3.3, 10.446], [1.772, 4.134, 9.735], [9.042, 3.619, 8.256], [3.614, 4.779, 5.773], [7.008, 1.477, 5.472], [6.321, 5.843, 11.5], [8.846, 6.849, 5.73], [4.683, 5.55, 13.367], [9.858, 4.195, 12.453], [8.65, 8.45, 7.882], [5.913, 5.393, 8.989], [3.626, 0.65, 9.611], [5.956, 1.838, 14.248], [7.743, 2.718, 10.658], [2.925, 3.537, 10.701], [5.656, 4.797, 10.438], [8.091, 5.726, 13.814], [4.085, 4.673, 10.735], [7.038, 2.917, 6.242], [7.918, 9.411, 10.167], [1.665, 5.462, 7.346], [3.5, 10.008, 12.877], [0.434, 5.981, 24.522], [3.107, 8.985, 16.879], [3.264, 4.484, 20.148], [8.075, 7.722, 22.513], [5.354, 0.727, 22.708], [1.922, 9.342, 19.974], [8.119, 2.47, 24.467], [9.545, 9.309, 20.857], [0.429, 2.481, 24.527], [1.035, 7.879, 20.684], [0.542, 5.544, 18.515], [8.426, 7.705, 19.951], [9.593, 8.103, 16.874], [0.427, 9.484, 24.528], [6.827, 4.222, 24.094], [5.264, 7.85, 20.28], [1.577, 0.533, 15.374], [8.222, 8.02, 15.342], [6.957, 9.033, 20.462], [9.089, 2.46, 20.878], [8.075, 4.22, 22.509], [8.119, 9.467, 24.473], [5.354, 4.227, 22.704], [1.577, 7.732, 24.099], [0.104, 0.729, 22.711], [0.15, 2.259, 19.115], [2.824, 7.738, 22.512], [6.379, 1.101, 19.608], [10.137, 10.002, 16.79], [8.074, 0.719, 22.515], [5.354, 7.73, 22.706], [8.834, 1.142, 18.766], [6.148, 5.132, 17.922], [0.102, 7.732, 22.712], [4.239, 2.478, 22.994], [6.825, 7.722, 24.097], [0.775, 3.163, 14.516], [3.95, 2.646, 20.729], [1.575, 0.732, 24.102], [8.124, 5.966, 24.468], [9.49, 2.476, 22.996], [8.511, 3.414, 14.976], [5.678, 2.475, 24.522], [2.87, 9.483, 24.472], [4.697, 8.116, 18.438], [4.373, 4.867, 18.522], [8.3, 4.305, 20.412], [10.114, 4.144, 15.872], [7.081, 1.806, 17.933], [6.902, 0.424, 16.604], [1.83, 6.17, 20.065], [7.964, 0.365, 20.449], [2.825, 4.23, 22.508], [2.875, 5.982, 24.463], [2.872, 2.485, 24.47], [9.492, 5.976, 22.995], [6.543, 5.871, 15.922], [4.173, 10.458, 18.365], [4.35, 6.107, 20.916], [9.488, 9.479, 22.999], [6.824, 0.722, 24.099], [4.301, 9.44, 20.946], [5.681, 5.976, 24.518], [4.242, 5.979, 22.99], [10.4, 7.515, 19.015], [0.104, 4.227, 22.71], [9.666, 4.108, 18.945], [6.927, 6.248, 19.648], [1.58, 4.229, 24.097], [4.238, 9.479, 22.997], [5.677, 9.475, 24.525], [2.825, 0.736, 22.515], [9.39, 6.009, 20.873], [10.415, 2.282, 16.875], [1.552, 5.261, 16.752], [4.023, 3.691, 14.928], [3.012, 0.682, 19.982], [4.015, 9.187, 17.847], [1.261, 1.605, 20.588], [6.8, 10.243, 14.616], [6.31, 7.49, 13.751], [4.68, 7.94, 11.826], [6.27, 3.382, 16.772], [8.748, 0.642, 14.325], [1.759, 6.504, 16.09], [9.508, 5.823, 17.06], [6.984, 3.697, 19.092], [4.908, 9.598, 15.107], [9.926, 6.924, 12.28], [9.768, 0.512, 11.774], [2.772, 9.26, 14.775], [1.64, 3.813, 19.101], [6.11, 3.725, 14.592], [8.112, 8.296, 18.154], [1.011, 7.573, 16.406], [9.711, 2.16, 13.274], [2.563, 4.792, 13.803], [7.831, 2.573, 12.263]]}, "structure_after_r2SCAN": {"cell_angstrom": [10.5, 10.5, 30.0], "elements": "O O Si O O Si O O O O Si Si O Si O O Si Si Si O Si O O O Si Si O O O O Si Si O O O O Si O O O O O Si O Si Si O Si O O O O Si O O O O O O O O Si O Si Si Si O O Si O O O O O Hf O O O O O O Hf Hf Hf Hf O Hf Hf O O O O O O O Hf O Hf O O O O O O Hf O Hf Hf O O Hf O Hf O O O O O Hf Hf Hf O O Hf O O O Hf O O O Hf Hf O O Hf O O O O Hf Hf O O O O O O Pa B O Pa O O O O B O O O O O Pa O Pa O O Pa Pa O", "tags": "10011100110111100111001010010100011010000001010000110001011001111111010121122121211112211111222221211221122211222122111111112222111221221211222211111111111111111111111111", "positions_angstrom": [[2.782, 6.562, 15.223], [4.109, 6.675, 7.601], [1.584, 4.051, 8.124], [6.401, 10.055, 12.611], [0.291, 5.463, 14.524], [9.804, 5.507, 13.221], [2.352, 7.379, 5.848], [8.678, 5.124, 7.742], [3.561, 2.132, 10.183], [8.789, 3.712, 9.856], [1.629, 8.667, 6.569], [7.534, 6.648, 14.848], [8.181, 1.331, 9.968], [1.21, 9.248, 9.564], [1.592, 0.738, 18.302], [1.655, 8.47, 8.195], [7.398, 9.168, 8.658], [1.088, 7.503, 12.258], [4.972, 9.672, 11.948], [2.482, 3.375, 12.226], [3.836, 0.393, 6.426], [2.869, 3.189, 7.656], [1.164, 8.195, 10.797], [0.127, 3.354, 7.96], [5.598, 6.759, 12.601], [7.943, 5.652, 6.378], [7.91, 9.407, 5.558], [10.316, 10.076, 9.393], [6.96, 10.434, 7.737], [2.076, 6.202, 12.434], [5.672, 6.67, 8.021], [6.789, 10.482, 6.116], [5.194, 10.15, 5.876], [2.305, 10.373, 9.901], [1.447, 8.508, 13.487], [5.534, 3.272, 6.783], [9.1, 0.05, 10.374], [0.074, 8.82, 6.081], [6.182, 8.06, 8.717], [6.534, 6.389, 6.69], [7.602, 4.289, 5.505], [2.514, 9.981, 6.174], [3.943, 3.288, 6.427], [4.84, 10.335, 10.466], [9.007, 8.393, 6.283], [0.892, 0.556, 16.815], [3.984, 0.674, 8.032], [2.973, 6.073, 6.595], [8.116, 2.613, 7.408], [3.692, 1.853, 5.672], [6.3, 3.292, 10.482], [1.794, 4.128, 9.741], [9.042, 3.619, 8.256], [3.614, 4.779, 5.773], [7.008, 1.477, 5.472], [6.384, 5.808, 11.529], [8.846, 6.849, 5.73], [4.683, 5.702, 13.405], [10.024, 4.123, 12.444], [8.65, 8.45, 7.882], [5.913, 5.393, 8.989], [3.691, 0.629, 9.622], [6.27, 1.634, 14.413], [7.798, 2.724, 10.685], [2.965, 3.538, 10.685], [5.703, 4.792, 10.441], [8.273, 5.565, 13.874], [4.135, 4.66, 10.743], [7.038, 2.917, 6.242], [7.943, 9.407, 10.162], [1.665, 5.462, 7.346], [3.722, 10.097, 12.908], [0.514, 5.8, 24.626], [3.326, 8.818, 16.813], [3.436, 4.275, 20.224], [8.154, 7.541, 22.617], [5.434, 0.546, 22.812], [1.936, 9.18, 20.196], [8.198, 2.289, 24.572], [9.59, 9.155, 20.96], [0.508, 2.3, 24.631], [1.134, 7.626, 20.816], [0.853, 5.396, 18.49], [8.514, 7.529, 20.05], [9.82, 7.841, 17.036], [0.507, 9.303, 24.632], [6.906, 4.04, 24.199], [5.346, 7.676, 20.363], [1.883, 0.401, 15.549], [8.473, 7.813, 15.446], [7.032, 8.858, 20.502], [9.186, 2.277, 20.963], [8.154, 4.038, 22.614], [8.198, 9.286, 24.578], [5.433, 4.046, 22.809], [1.656, 7.551, 24.203], [0.184, 0.548, 22.815], [0.289, 2.142, 19.213], [2.904, 7.557, 22.616], [6.533, 0.93, 19.618], [10.456, 9.718, 16.842], [8.154, 0.538, 22.619], [5.433, 7.549, 22.811], [8.999, 0.976, 18.837], [6.333, 4.95, 17.952], [0.181, 7.55, 22.816], [4.318, 2.296, 23.098], [6.904, 7.541, 24.202], [0.896, 2.952, 14.478], [4.074, 2.438, 20.845], [1.654, 0.55, 24.206], [8.203, 5.785, 24.572], [9.569, 2.295, 23.1], [8.721, 3.22, 14.974], [5.757, 2.294, 24.626], [2.95, 9.302, 24.576], [4.729, 7.891, 18.525], [4.586, 4.64, 18.62], [8.456, 4.146, 20.493], [10.344, 3.93, 15.9], [7.254, 1.617, 17.953], [7.117, 0.216, 16.64], [2.005, 5.974, 20.142], [8.1, 0.216, 20.526], [2.905, 4.049, 22.613], [2.955, 5.801, 24.567], [2.952, 2.304, 24.575], [9.571, 5.795, 23.1], [6.711, 5.732, 15.944], [4.192, 10.22, 18.494], [4.489, 5.907, 21.018], [9.567, 9.298, 23.104], [6.903, 0.541, 24.203], [4.37, 9.248, 21.043], [5.761, 5.794, 24.623], [4.322, 5.797, 23.094], [10.479, 7.262, 19.178], [0.183, 4.045, 22.815], [9.93, 4.037, 19.151], [7.043, 6.076, 19.672], [1.659, 4.048, 24.201], [4.317, 9.298, 23.102], [5.756, 9.294, 24.63], [2.904, 0.555, 22.62], [9.445, 5.87, 21.034], [10.61, 2.078, 16.954], [1.79, 4.854, 16.613], [4.341, 3.595, 14.738], [3.083, 0.484, 20.122], [4.093, 8.972, 17.914], [1.377, 1.526, 20.698], [7.085, 10.048, 14.636], [6.589, 7.415, 13.757], [4.881, 8.015, 11.888], [6.46, 3.22, 16.765], [8.941, 0.517, 14.336], [1.995, 6.214, 16.261], [9.704, 5.559, 17.089], [7.258, 3.537, 19.061], [5.158, 9.391, 15.04], [10.07, 6.884, 12.416], [9.806, 0.461, 11.764], [3.052, 9.233, 14.751], [1.887, 3.637, 19.073], [6.396, 3.546, 14.597], [8.314, 8.127, 18.209], [1.336, 7.062, 17.102], [9.853, 2.071, 13.23], [2.715, 4.744, 13.818], [7.936, 2.606, 12.302]]}, "run_times": ["melt and quench of 2 cells with the learned potential PET-MAD, 64 runs (170 atoms): 2,174 to 5,826 s each on 4 vCPUs (AMD EPYC, Intel Xeon).", "r²SCAN relaxation, 128 runs (170 atoms): 224 to 2,794 s each on 16 vCPUs (AMD EPYC, Intel Xeon).", "HSE06 single point, 4 runs (170 atoms): 547 to 1,471 s each on 16 vCPUs (AMD EPYC, Intel Xeon)."]}